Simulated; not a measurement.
{"formula": "HfZr3N", "space_group": "Pm-3m", "property": "electric field gradients and quadrupole couplings", "method": {"name": "r²SCAN", "program": "dft", "known_error": "In our tests on 74 crystals, 83 quadrupole couplings of various elements lay typically 10% from the measured ones, and within 25% four times in five, though small ones can be far off."}, "notes": ["The gradients are for atoms at rest. Vzz is the tensor's principal value of largest size. A coupling is the size of eQVzz/h, for the isotope's tabulated quadrupole moment Q (Stone, IAEA, INDC(NDS)-0833, 2021).", "Spin–orbit coupling is left out, which can move the gradients at and beside Hf. In our tests it moved some heavy elements' by next to nothing, and Bi's in Bi₂Se₃ by over half."], "caution": "The crystal's structure or ground state is in some doubt; see the notes after the results.", "structure": {"cell": {"a": 4.549}, "sites": [["Hf", "1a", 0, 0, 0], ["Zr", "3c", 0, 0.5, 0.5], ["N", "1b", 0.5, 0.5, 0.5]], "relaxed_in": "r²SCAN", "starting_structure": "a calculated one from the Alexandria database"}, "values": {"sites": {"Hf": {"Vzz_1e21_V_per_m2": 0.0}, "Zr": {"Vzz_1e21_V_per_m2": -13.3, "asymmetry": 0.0, "Vzz_axis": "along ⟨100⟩ (towards a neighbouring N)", "isotope": "91Zr", "quadrupole_coupling_size_MHz": 56.8, "highest_NQR_line_MHz": 17.0}, "N": {"Vzz_1e21_V_per_m2": 0.0}}}, "ground_state": {"method": "r²SCAN", "program": "dft", "energy_above_hull_meV_per_atom": 62, "magnetic_order": "none"}, "notes_on_the_results": {"notes": ["Among the atoms of Zr, Vzz lies along 3 different directions.", "The remaining notes are on the crystal's structure and ground state.", "Another structure of this formula, one from Alexandria in space group Pmn2_1, lies 45 meV per atom below the crystal."]}, "run_times": {"this_property": ["r²SCAN single point with electric field gradients, 2 runs (5 atoms): 9 s (2,048 k-points) and 15 s (4,394 k-points) on 4 vCPUs (AMD EPYC)."]}}